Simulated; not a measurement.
{"formula": "Sr2MnNpS6", "space_group": "P2_1/c", "property": "band gap", "method": {"name": "HSE06, without phonons or spin–orbit coupling", "program": "dft", "known_error": "We have no test on such magnets, and in our tests on four magnetic dioxides of actinides HSE06 missed the measured gap by 0.3 eV on average."}, "notes": ["The least direct gap is taken within one spin.", "HSE06 can hold up moments and open a false gap in a compound that is really a metal, as many with one d electron or a mixed valence are.", "HSE06 with spin–orbit coupling isn't set up here for magnets.", "Spin–orbit coupling, which is left out, splits a partly filled f shell, and may change this gap markedly.", "Coordinates of k are in the reciprocal axes of the conventional cell.", "The remaining notes are on the crystal's structure and ground state.", "A partly filled 5f shell has several states in r²SCAN, and a calculation can end in one that is up to 0.1 eV per atom above the lowest, with another gap and another ranking of the magnetic orders.", "The ground state's moments on neptunium are the spins alone, without the orbital moments that spin–orbit coupling brings. The real moments on neptunium, and their order, may be quite different, or they may vanish.", "r²SCAN puts the filled 5f levels of neptunium too high and the empty ones too low, which can close a gap, and then makes its magnetic order unreliable.", "r²SCAN can give a metal moments that are too large, or that the real one lacks, and can choose the wrong order."], "caution": "The crystal's structure or ground state is in some doubt; see the notes after the results.", "values": {"band_gap_eV": 0.21, "gap_type": "indirect", "valence_top_at": "Γ", "conduction_bottom_at": "zone-boundary point k = (0, 0.5, 0.5)", "least_direct_gap_eV": 0.31, "least_direct_gap_at": "Γ", "band_gap_with_spin_orbit_eV": null}, "structure": {"cell": {"a": 6.747, "b": 7.104, "c": 11.769, "beta": 124.31}, "sites": [["Sr", "4e", 0.2246, 0.0748, 0.7472], ["Mn", "2a", 0, 0, 0], ["Np", "2d", 0.5, 0, 0.5], ["S", "4e", 0.1479, 0.2031, 0.455], ["S", "4e", 0.2545, 0.6956, 0.4555], ["S", "4e", 0.3323, 0.0149, 0.2437]], "relaxed_in": "r²SCAN", "starting_structure": "a calculated one from the Alexandria database"}, "ground_state": {"method": "r²SCAN", "program": "dft", "energy_above_hull_meV_per_atom": 58, "band_gap_eV": 0.0, "band_gap_with_spin_orbit_eV": 0.0, "magnetic_order": "ferromagnetic"}, "notes_on_the_results": {"notes": ["Both edges belong to the majority spin.", "The remaining notes are on the crystal's structure and ground state.", "The ground state's bands, in r²SCAN, touch or overlap only slightly, and that functional can close a real gap."]}, "run_times": {"this_property": ["HSE06 single point with band energies, 3 runs (20 atoms, 36 k-points, spin-polarised): from 15 min to 18 min (both of those: bands at 10 k-points) on 32 vCPUs (Intel Xeon), summing to 51 min.", "PBEsol+U single point, 4 runs (20 atoms, 8 k-points, spin-polarised): 32 s to 2.3 min each on 4 vCPUs (Intel Xeon), summing to 5.1 min.", "PBEsol+U search for the lowest filling of the orbitals (20 atoms, 8 k-points, spin-polarised, light settings): 15 min on 4 vCPUs (Intel Xeon).", "Together these used 28 vCPU-hours."]}}